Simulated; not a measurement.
{"material": "amorphous Ge₃₀Se₃₆Te₃₄", "family": "selector and phase-change alloys", "design": {"base": "Ge", "second": "Se", "second_percent": 36, "third": "Te", "third_percent": 34, "fourth": null, "fourth_percent": 0}, "nominal_atomic_percent": {"Ge": 30.0, "Se": 36.0, "Te": 34.0}, "method": "One cell of this glass, which learned potentials quenched from the melt and DFT then relaxed. One cell's values scatter about the glass's. The melts were cooled under a load, which was chosen to bring six trial glasses near their measured densities. So fast a quench leaves more disorder than a real glass has, and the composition may really crystallise or unmix. VASP then calculated the cells in r²SCAN+rVV10 at one k-point, without spin. A cell counts as relaxed if no force is over 0.15 eV/Å. A learned potential proposes how the ions follow a strain or a field, and directions in which it slides are pinned. That can leave one cell's modulus a fifth too high. The moduli are Voigt's averages, an upper bound. Neighbours are counted within 0.4 Å of the sum of their covalent radii but not across four-membered rings, and their means are over the atoms. The mean bond length averages each kind of bond's median. The formation energy is from the elements' crystals and molecules, whose runs had their own cutoff and k-meshes, with no correction. The electrons' responses are plain r²SCAN's. The spectrum is of independent electrons on a finer mesh, with the empty bands raised by HSE06's shift. Tauc's line is fitted where α is 100,000 to 400,000 per cm. The index is at 1550 nm, from that spectrum alone. The index leaves out the defects' absorption, below the Tauc gap or under 0.25 eV in r²SCAN. A nearly gapless cell's index can be a fifth from the others'.", "check_against_measurements": {"summary": "Against measurements on chalcogenide films and glasses, this method's mean error, and its root-mean-square error in a change, were: density 3% low and 4% (32 cases, and 1 with no value); Young's modulus 14% low and 20% (32 cases); index 7% high and 11% (18 cases); dielectric constant κ 4% high and 24% (8 cases, and 2 with no value); Tauc gap 22% low and 29% (27 cases). Over amorphous materials of all sorts, they were 1% high and 2% for 50 bond lengths, and 1% high and 13% for 53 coordination numbers. Between like materials the Tauc gap did no better than predicting no change. There were too few cases to judge dielectric constant κ. No formation energy or thermal conductivity was compared.", "properties": {"density": {"bar": "met", "least_change_taken_as_resolved": "10%"}, "Young's modulus": {"bar": "missed, with an error in a change of 20%, against a bar of 13% and 44% for predicting no change", "least_change_taken_as_resolved": "22%"}, "refractive index": {"bar": "missed, with an error in a change of 11%, against a bar of 3.5% and 22% for predicting no change", "least_change_taken_as_resolved": "13%"}, "mean bond length": {"bar": "missed, with an error in a change of 2.7% among films, against a bar of 2% and 22% for predicting no change", "least_change_taken_as_resolved": "4%"}, "mean coordination number": {"bar": "missed, with an error in a change of 13% (15% among films), against a bar of 10% and 69% for predicting no change", "least_change_taken_as_resolved": "17%"}}, "failed": {"Tauc gap, between like materials": "an error in a change of 29%, against a bar of 9% and 24% for predicting no change"}}, "atoms_in_the_cell": {"Ge": 30, "Se": 36, "Te": 34}, "density_g_per_cm3": 4.752, "youngs_modulus_gpa": 16.693, "mean_coordination": 2.62, "mean_bond_length_angstrom": 2.52, "formation_energy_ev_per_atom": -0.057, "bulk_modulus_gpa": 12.935, "shear_modulus_gpa": 6.496, "failures": [], "structure_from_the_learned_potential": {"cubic_cell_side_angstrom": 14.761, "positions_angstrom": {"Ge": [[8.067, 14.542, 6.92], [5.159, 4.189, 11.918], [5.359, 8.229, 11.753], [3.146, 14.718, 4.08], [9.624, 12.742, 4.192], [13.606, 1.837, 7.0], [2.945, 9.815, 9.367], [10.997, 8.304, 13.681], [12.788, 5.58, 11.156], [2.41, 7.663, 6.186], [3.971, 4.741, 0.391], [1.955, 13.874, 7.278], [11.439, 14.552, 9.48], [9.964, 11.401, 7.459], [13.809, 2.936, 12.143], [3.539, 11.889, 2.378], [0.103, 6.397, 13.878], [5.191, 13.289, 9.66], [5.639, 13.766, 0.797], [14.59, 1.046, 14.448], [9.464, 9.132, 4.704], [14.625, 10.279, 12.996], [7.528, 6.882, 14.353], [7.409, 14.027, 12.489], [8.69, 7.249, 10.898], [13.85, 5.59, 5.412], [3.169, 0.933, 13.857], [11.91, 0.053, 1.947], [1.437, 11.81, 9.596], [10.267, 11.966, 11.948]], "Se": [[0.01, 12.185, 11.531], [2.621, 13.977, 9.635], [5.321, 1.277, 0.347], [5.368, 13.317, 3.159], [13.651, 0.58, 9.034], [8.137, 10.932, 3.906], [0.313, 0.943, 12.099], [3.116, 3.455, 13.307], [9.919, 5.968, 9.273], [3.96, 12.263, 0.022], [7.748, 13.153, 14.72], [11.311, 12.383, 5.818], [10.732, 12.752, 2.126], [2.984, 6.873, 0.054], [0.294, 4.771, 11.252], [6.792, 8.133, 9.836], [8.419, 0.016, 4.555], [7.781, 12.279, 7.52], [3.875, 10.08, 11.536], [5.233, 14.565, 11.759], [3.912, 6.404, 11.951], [12.067, 0.978, 5.421], [8.051, 12.352, 10.996], [9.565, 9.079, 7.139], [1.668, 1.077, 1.076], [9.992, 9.091, 11.674], [13.459, 3.139, 14.481], [0.357, 12.119, 7.473], [3.875, 9.672, 3.198], [3.909, 13.329, 6.073], [8.337, 5.6, 12.515], [12.199, 6.183, 13.461], [6.458, 8.898, 13.746], [13.122, 13.977, 0.064], [11.772, 3.403, 10.976], [3.066, 3.948, 2.457]], "Te": [[11.627, 11.833, 9.469], [12.92, 4.304, 7.511], [1.302, 12.831, 3.239], [5.27, 4.015, 5.649], [14.532, 8.237, 1.279], [4.956, 7.558, 6.581], [9.851, 1.324, 8.046], [6.732, 2.768, 9.292], [13.372, 4.866, 2.93], [1.483, 10.209, 0.268], [13.821, 0.629, 3.587], [1.709, 9.697, 4.635], [1.403, 1.498, 6.349], [1.684, 5.201, 5.655], [5.179, 2.596, 3.212], [8.811, 5.956, 6.195], [0.258, 8.105, 11.773], [7.868, 7.255, 3.894], [10.18, 1.991, 1.441], [4.107, 3.551, 9.503], [13.321, 8.201, 5.823], [1.789, 6.565, 2.414], [12.15, 7.242, 9.287], [11.162, 0.039, 12.135], [8.821, 1.446, 12.196], [5.688, 0.687, 7.755], [1.339, 7.906, 8.577], [11.867, 8.909, 3.627], [9.572, 7.706, 1.041], [6.522, 4.928, 1.0], [12.367, 10.414, 14.365], [8.014, 3.464, 5.424], [10.679, 3.937, 3.259], [4.714, 10.152, 7.495]]}}, "structure_relaxed_by_dft": {"cubic_cell_side_angstrom": 14.844, "positions_angstrom": {"Ge": [[8.21, 14.473, 7.037], [5.319, 4.529, 12.325], [5.409, 8.467, 11.785], [3.525, 14.826, 4.011], [9.736, 12.77, 4.243], [13.757, 1.708, 7.011], [2.933, 10.072, 9.406], [10.938, 8.419, 13.579], [12.785, 5.666, 11.252], [2.335, 7.793, 6.436], [3.45, 4.709, 0.544], [2.195, 14.051, 7.216], [11.635, 14.428, 9.547], [10.077, 11.291, 7.489], [13.949, 3.072, 12.242], [3.694, 11.831, 2.476], [0.389, 6.694, 14.383], [5.611, 13.024, 9.807], [5.616, 13.733, 0.594], [14.733, 1.133, 14.524], [9.515, 9.057, 4.707], [14.64, 10.515, 12.897], [7.179, 7.132, 14.609], [7.423, 13.95, 12.456], [8.534, 7.183, 10.968], [13.854, 5.608, 5.561], [3.193, 1.111, 13.679], [11.992, 0.207, 2.029], [1.449, 12.042, 9.478], [10.338, 11.889, 11.893]], "Se": [[14.728, 12.338, 11.303], [2.618, 14.142, 9.567], [5.408, 1.182, 0.098], [5.565, 13.346, 3.017], [13.798, 0.511, 9.101], [8.294, 10.927, 3.871], [0.276, 1.02, 12.148], [2.925, 3.654, 13.315], [9.767, 5.759, 9.43], [3.94, 12.107, 0.081], [7.79, 13.114, 14.669], [11.426, 12.28, 5.84], [10.861, 12.933, 2.192], [2.8, 7.041, 0.456], [0.228, 4.929, 11.261], [6.777, 8.234, 9.812], [8.484, 14.776, 4.669], [7.879, 12.148, 7.418], [3.928, 10.331, 11.536], [5.185, 14.347, 11.867], [3.973, 6.65, 12.128], [12.251, 0.785, 5.429], [7.929, 12.428, 10.736], [9.679, 8.973, 7.145], [1.832, 0.843, 0.924], [9.954, 9.009, 11.51], [13.763, 3.29, 14.601], [0.632, 12.253, 7.218], [4.072, 9.615, 3.278], [4.279, 13.654, 6.146], [7.99, 5.704, 12.673], [11.972, 6.283, 13.434], [6.69, 9.283, 13.574], [13.196, 14.21, 0.132], [11.845, 3.428, 11.166], [1.975, 3.856, 2.171]], "Te": [[11.805, 11.677, 9.474], [12.955, 4.154, 7.589], [1.578, 12.933, 3.43], [5.287, 3.595, 5.505], [14.346, 8.704, 1.166], [4.84, 7.575, 6.891], [10.184, 1.066, 7.953], [7.282, 2.7, 9.711], [13.401, 5.014, 3.055], [0.894, 10.934, 0.382], [14.018, 0.722, 3.529], [1.733, 9.328, 4.379], [1.467, 1.532, 6.269], [1.62, 5.295, 5.861], [5.418, 2.443, 2.98], [8.485, 6.019, 6.425], [0.403, 8.192, 12.076], [7.77, 7.264, 4.009], [10.371, 2.219, 1.534], [4.994, 4.198, 9.651], [13.465, 8.272, 5.842], [2.046, 6.343, 3.054], [11.953, 7.046, 9.191], [11.373, 14.615, 12.23], [8.952, 1.225, 12.09], [6.046, 0.649, 8.194], [1.227, 8.174, 8.786], [11.907, 8.744, 3.631], [9.568, 7.9, 0.873], [5.97, 4.694, 1.372], [12.162, 10.758, 13.868], [8.06, 3.419, 5.748], [10.781, 4.068, 3.48], [4.6, 10.273, 7.391]]}}, "run_times": ["melt and quench on a learned NEP in LAMMPS, and an anneal on PET-MAD-S 1.6, 6 runs (100 atoms): 626 to 1,385 s each on 4 vCPUs (AMD EPYC, Intel Xeon).", "r²SCAN+rVV10 relaxation in VASP, 6 runs (100 atoms): 542 to 1,729 s each on 16 vCPUs (AMD EPYC, Intel Xeon).", "r²SCAN response to a field in VASP, 3 runs (100 atoms): 1,876 to 3,770 s each on 16 vCPUs (AMD EPYC, Intel Xeon).", "r²SCAN+rVV10 force constants in VASP, 3 runs (100 atoms): 477 to 847 s each on 16 vCPUs (AMD EPYC, Intel Xeon).", "r²SCAN+rVV10 elastic constants in VASP, 6 runs (100 atoms): 662 to 1,584 s each on 16 vCPUs (AMD EPYC, Intel Xeon).", "HSE06 levels in VASP, 4 runs (100 atoms): 168 to 260 s each on 16 vCPUs (Intel Xeon).", "r²SCAN optical spectrum in VASP, 4 runs (100 atoms): 506 to 596 s each on 16 vCPUs (AMD EPYC, Intel Xeon).", "r²SCAN response to a field in VASP, with no result: 194 s on 16 vCPUs (AMD EPYC)."]}